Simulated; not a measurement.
{"title": "A matched pair for the selective deposition of Mo: Mo(cht)(CO)₃, with Hacac as the inhibitor, on TiN(100) and on Al₂O₃", "precursor": "Mo(cht)(CO)₃ [tricarbonyl(cycloheptatriene)molybdenum]", "inhibitor": "Hacac [acetylacetone (enol)]", "co-reactant": "H₂ [hydrogen]", "series": ["Selective deposition: each precursor, after Hacac [acetylacetone (enol)], on two surfaces. The first is bare TiN(100), and the second is amorphous Al₂O₃ with 7.2 OH per nm²", "Selective deposition: Mo(cht)(CO)₃ [tricarbonyl(cycloheptatriene)molybdenum], after each inhibitor, on two surfaces. The first is bare TiN(100), and the second is amorphous Al₂O₃ with 7.2 OH per nm²"], "method": "Plane-wave PAW DFT, on periodic slabs. Learned potentials quenched any glass and proposed the poses and paths, and r²SCAN+rVV10 refined the lowest, so it gives the structures, bond lengths and charges. The other functionals' energies are single points on those structures, with hybrids only where the slab has a gap. A lower pose or path may exist, and only a few sorts of first reaction were searched. On a layer those were up to three sorts at what is left of the surface, and one attack on the inhibitor.", "known_errors": "Such calculations failed our test of whether they predict a measured selectivity. A kinetic rule, which we fixed beforehand, turned their energies into a call of growth on one surface, on the other, or with no selectivity. It was right for 22 of 50 published cases (44%), where always saying “no selectivity” is right for 25. Of the 25 selective cases it got 6 and had 3 backwards, and it called 9 of the other 25 selective. Where all the functionals agreed it was right for 19 of 38. On 24 further cases it got 11, as does that same guess. This tests the slabs, the energies and that rule together, and says nothing of any one energy's accuracy. The simpler comparisons of rates that are given here weren't tested themselves, and neither they nor the methods' agreement should be read as a forecast of whether or where a film grows. Each surface is one small, ideal patch, which is taken to stay as it is. A rate is that of the most reactive site that was found, however scarce, so a face with few such sites can seem as reactive as one with many. Steps, grain boundaries, dirt, later reactions, the precursor's decomposition in the gas and the growth of nuclei are left out, so a ratio of first steps' rates isn't a film's selectivity. This method's transition states missed our check against measurements: r²SCAN+rVV10 put 18 of 19, mostly of small molecules on silicon and metals, lower against the gas than experiments do, and was off by 0.38 eV on average (76% of their mean size, or 3.7 decades in a rate at 250 °C), and rev-vdW-DF2 by 0.30 eV (59%). A second check judged r²SCAN+rVV10's mean errors by pass marks that we fixed beforehand. Its measurements are mostly of small molecules, and its desorptions mostly of weakly bound ones, near 200 K. The 55 free-energy barriers to desorption from metals were 22% off, mostly too high, which passes, but is no better than guessing one value for all (rev-vdW-DF2 was 30% off, mostly too low, and misses). Without Au and Ag r²SCAN+rVV10's error is 32%, which would miss. The 31 on bare oxides and graphite were 18% off, which passes (rev-vdW-DF2 was 29% off, and misses). The 20 prefactors of desorption were 1.5 decades off, mostly too high, which only just passes, but is no better than guessing one value for all. The 16 free-energy barriers to a first reaction on metals were 26% off, mostly too low, which misses (rev-vdW-DF2 was 26% off, mostly too low, and misses). The 14 free-energy barriers to a layer's decomposition on metals were 51% off, mostly too high, which misses, and is no better than guessing one value for all (rev-vdW-DF2 was 50% off, and misses). The worst was four times too high, in a perfect layer that left its fragments no free site, and 3 more layers gave no value. The 10 chances that a precursor reacts at a collision were 4.2 decades off, too high in 8, which misses, and is no better than guessing one value for all (rev-vdW-DF2 was 4.0 decades off, too high in 8, and misses). About half of those references are our estimates from the dose that saturates a face, whereas the calculation is for its best site. The 12 chances that H₂ or CH₄ reacts at a collision with a metal were 1.6 decades off, too high in 12, which passes (rev-vdW-DF2 was 1.0 decades off, too high in 10, and passes). The 43 full layers' densities were 27% off, which misses. On metals the outcome was right for 42 of 43 molecules that react on heating, and 18 of 27 that leave whole, which misses. Another 5 of its slowest cases hadn't ended. No rate was checked for a precursor of Mo, Ru or Hf, on a native oxide, or for any precursor on a layer. The Al₂O₃ slab isn't in its lowest form. The values here count from the slab as it was prepared, unless they say otherwise.", "definitions": "Energies are electronic ones, in eV, with no zero-point term. A binding energy, a top and a reaction energy count from the surface and the molecule apart, and are negative where they lie lower. A reaction's top is its highest saddle, or what stands in for one, and its products may lie higher still. Its barrier is that top above the whole molecule's bound state, as it's given. No barrier was searched between that state and the gas or a path's start, so the desorption barrier is taken as the binding's size. A reaction's values are those of the site where its path was followed, and its product may lie lower at another. A table of the fastest reaction's rates takes each method's own fastest at each temperature. But on a layer each reaction's way in from the gas was followed too, and gives the top where it's the harder step. A layer's loss counts from the intact layer, with any co-reactant apart. It's that of one of the better-held molecules, so a weaker one may go sooner, and the last ones later. A method that has no value for it is given r²SCAN+rVV10's in the fates. Those and the uptakes are a freshly dosed layer's, before any co-reactant. A star marks what is bound to the surface, and ·H a molecule or ligand that has taken up a hydrogen.", "rates": {"about": "Rates are by transition-state theory, from each named method's energies on r²SCAN+rVV10's structures, with a value for each temperature. The spread is the range of the methods' logarithms. rev-vdW-DF2 and optB88-vdW are close kin, so their agreement shows little. Gases are ideal, with their translation, rigid rotation, symmetry number and spin. Calculated vibrations are r²SCAN+rVV10's harmonic ones, of the whole molecule and of the surface's light atoms that it engages. A small imaginary one counts as real, and any under 50 cm⁻¹ is raised to that. Estimated vibrations come from a rule of ours, which turns a gas's rigid motions into soft vibrations and is fitted to calculated ones, so their prefactors are only typical ones. On 919 calculated states, most of them outside that fit, it misses the free energy's thermal part by 12% on average (about 13-fold in a rate at 280 °C), and by far more with bulky ligands, so it's shifted to match a like calculated state where there is one. For a bulky precursor that is bonded or reacting on an insulator's layer, that shift instead comes from fits of ours to how tightly its structure is held, made on about 4,000 calculated states. With each face left out in turn, they miss those states' thermal part by 5% on average (about threefold in a rate at 250 °C). They're less sure in the most crowded states, and at a top that is no saddle. On a conductor's layer the same fits are used, and are less sure, since they were made on insulators. They're corrected there by half of their mean miss on the clean face, for that precursor or else for others. Every site is taken to cover 0.2 nm², to match the calculated one, to ignore its neighbours and to trap each molecule that strikes it while it's empty. Desorption follows from that by detailed balance. “At once” marks a constant over kT/h, about 10¹³ s⁻¹, where this theory fails and no spread is given. A reaction's rate is how fast an unreacted site is converted for good, if that were its only reaction. A product can fall back until its by-product leaves, or until a further step uses it up, which is assumed to take a second. Only the time that a site spends unreacted is counted, so a rate can exceed that step's. A layer's group that leaves as a molecule counts as lost only once it's in the gas. An H atom that splits off an arriving molecule on a metal is assumed not to return. The rate includes the wait for a molecule, so it can't exceed the collisions, and methods that all reach that limit may still differ on the barrier. Tunnelling, other conformers and a weakly bound molecule's free gliding are left out, so the spread isn't the whole error. These are single steps on an ideal face, and not rates of growth.", "celsius": [150, 250, 350], "pressures_Pa": {"precursor": 10, "inhibitor": 100, "co-reactant": 100}}, "surfaces": {"TiN(100)": {"is": "bare TiN(100)", "work_function_eV": {"r²SCAN+rVV10": 2.79}}, "Al₂O₃": {"is": "amorphous Al₂O₃ with 7.2 OH per nm²", "note": "This is one patch of 1.1 nm² of one glass, whose sites differ from each other and from other patches'.", "slab's_band_edges_from_the_vacuum_eV": {"r²SCAN+rVV10": {"highest_filled": -6.72, "lowest_empty": -2.14}, "HSE06-D3(BJ)": {"highest_filled": -7.6, "lowest_empty": -1.92}}}}, "precursor_on_the_clean_surfaces": {"TiN(100)": {"cell": "1.16 nm², 104 atoms before the gas, 3×3 k-points and 540 eV", "doubts": ["Some of these results are doubtful; see the notes after them."], "whole_molecule": {"held_by": "1 bond between its Mo and the face's N and 3 bonds between its C and the face's Ti", "shortest_distances_Å": {"its Mo to the face's N": 2.1, "its C to the face's Ti": 2.57}, "its_most_stretched_bond": "Mo–C, by 92%", "bader_charge_of_the_bound_molecule_e": -1.02, "binding_energy_eV": {"r²SCAN+rVV10": -2.32, "rev-vdW-DF2": -1.86, "optB88-vdW": -2.1, "spread": "0.46 eV (20%)"}, "vibrations": "calculated", "desorption": {"log10_prefactor_per_second_at_250_C": 19.4, "log10_rate_constant_per_second": {"r²SCAN+rVV10": [-7.8, -2.6, 0.9], "rev-vdW-DF2": [-2.3, 1.9, 4.7], "optB88-vdW": [-5.2, -0.4, 2.7], "spread": [5.5, 4.5]}}}, "fastest_reaction_by_r²SCAN+rVV10_at_250_C": {"equation": "Mo(cht)(CO)₃ → Mo(cht)(CO)₂* + CO*", "doubts": ["Its top is the highest structure on the lowest way through all that DFT's search calculated, and may be no true saddle.", "Some of these results are doubtful; see the notes after them."], "sort": "scission of its Mo–CO bond", "lengths_at_its_top_Å": {"Mo–C, parting": 2.22}, "bader_charge_of_the_gas's_atoms_at_its_end_e": -1.18, "reaction_energy_eV": {"r²SCAN+rVV10": -2.63, "rev-vdW-DF2": -2.12, "optB88-vdW": -2.36, "spread": "0.51 eV (19%)"}, "vibrations": "calculated", "log10_prefactor_per_second_at_250_C": 13.5, "notes_on_the_results": {"doubts": ["An approximate top stands in for its transition state, so its rate is rough. By r²SCAN+rVV10 at 250 °C its product mostly falls back, so its rate rests on the assumed further step, and would be higher if that is quicker.", "Its reaction energy is that of a lower form of the product, to which no way was calculated."]}}, "other_reactions": [{"equation": "Mo(cht)(CO)₃ → MoC₁₀H₈O₃*, with new covalent bonds", "r²SCAN+rVV10": {"reaction_energy_eV": -1.68}, "notes_on_the_results": {"doubts": ["At 250 °C its product mostly falls back."]}}, {"equation": "Mo(cht)(CO)₃ → C₁₀H₇MoO₃* + H*, by C–H scission, on the face's metal atoms", "r²SCAN+rVV10": {"reaction_energy_eV": -1.13}}, {"equation": "Mo(cht)(CO)₃ → C₁₀H₇MoO₃* + H*, by C–H scission, with the H going to the face's N", "doubts": ["Some of these results are doubtful; see the notes after them."], "r²SCAN+rVV10": {"reaction_energy_eV": -0.84}, "notes_on_the_results": {"doubts": ["At 250 °C its product mostly falls back.", "Its reaction energy is that of a lower form of the product, to which no way was calculated."]}}], "notes_on_the_results": {"doubts": ["The bound molecule has a bond far longer than in the gas (Mo–C, by 92%), so it's only loosely called whole. Its binding, and the barriers that count from it, are those of a molecule that has already opened or partly come apart."]}}, "Al₂O₃": {"cell": "1.11 nm², 111 atoms before the gas, 1×1 k-points and 540 eV", "doubts": ["The loss of its triene wasn't among the sorts that were searched, and might be faster than any that is given."], "whole_molecule": {"held_by": "1 bond between its O and the face's Al and 1 hydrogen bond between its O and the face's H", "shortest_distances_Å": {"its O to the face's Al": 2.11, "its O to the face's H": 1.9}, "bader_charge_of_the_bound_molecule_e": -0.02, "binding_energy_eV": {"r²SCAN+rVV10": -1.17, "rev-vdW-DF2": -1.0, "optB88-vdW": -1.27, "HSE06-D3(BJ)": -1.2, "ωB97M-V": -1.18, "spread": "0.27 eV (23%)"}, "vibrations": "calculated", "desorption": {"log10_prefactor_per_second_at_250_C": 18.9, "log10_rate_constant_per_second": {"r²SCAN+rVV10": [6.3, 8.7, 10.3], "rev-vdW-DF2": [8.4, 10.4, 11.8], "optB88-vdW": [7.8, 9.6], "HSE06-D3(BJ)": [6.0, 8.4, 10.1], "ωB97M-V": [6.3, 8.7, 10.3]}}}, "fastest_reaction_by_r²SCAN+rVV10_at_250_C": {"equation": "Mo(cht)(CO)₃ → Mo(cht)(CO)₂* + CO", "sort": "loss of its CO to the gas", "lengths_at_its_top_Å": {"Mo–C, parting": 2.7, "Mo–O, forming": 2.36}, "reaction_energy_with_the_by_product_in_the_gas_eV": {"r²SCAN+rVV10": -0.01, "rev-vdW-DF2": 0.2, "optB88-vdW": -0.04, "HSE06-D3(BJ)": -0.05, "ωB97M-V": -0.29, "spread": "0.49 eV"}, "desorption_barrier_of_the_by_product_eV": {"r²SCAN+rVV10": 0.29, "rev-vdW-DF2": 0.28, "optB88-vdW": 0.35, "HSE06-D3(BJ)": 0.32, "ωB97M-V": 0.28, "spread": "0.07 eV (24%)"}, "vibrations": "calculated", "log10_prefactor_per_second_at_250_C": 12.8}, "other_reactions": [{"equation": "O–H* + Mo(cht)(CO)₃ → O–Mo(CO)₃(cht·H)*", "doubts": ["Some of these results are doubtful; see the notes after them."], "r²SCAN+rVV10": {"reaction_energy_eV": -0.49}, "notes_on_the_results": {"doubts": ["At 250 °C its product mostly falls back.", "Its saddle is DFT's version of a proposed path's top, and wasn't joined to the reactants and the product, so a higher one may lie on the way.", "A neighbouring proton served, and at the path's end its group hasn't got the reacting group's own in return.", "Its reaction energy is that of a lower form of the product, to which no way was calculated."]}}]}}, "inhibitor_on_the_clean_surfaces": {"TiN(100)": {"cell": "1.16 nm², 104 atoms before the gas, 3×3 k-points and 540 eV", "whole_molecule": {"held_by": "2 bonds between its O and the face's Ti and 1 bond between its C and the face's Ti", "shortest_distances_Å": {"its O to the face's Ti": 1.99, "its C to the face's Ti": 2.27}, "its_most_stretched_bond": "C–O, by 14%", "bader_charge_of_the_bound_molecule_e": -1.17, "binding_energy_eV": {"r²SCAN+rVV10": -2.19, "rev-vdW-DF2": -1.7, "optB88-vdW": -1.95, "spread": "0.49 eV (22%)"}, "vibrations": "calculated", "desorption": {"log10_prefactor_per_second_at_250_C": 19.9, "log10_rate_constant_per_second": {"r²SCAN+rVV10": [-0.6, 2.7], "rev-vdW-DF2": [0.3, 4.1, 6.6], "optB88-vdW": [-2.6, 1.8, 4.7]}}}, "fastest_reaction_by_r²SCAN+rVV10_at_250_C": {"equation": "Hacac → acac* + H*, by O–H scission, with the H going to the face's N", "doubts": ["Some of these results are doubtful; see the notes after them."], "sort": "scission of its O–H bond at the face's N", "lengths_at_its_top_Å": {"O–H, parting": 1.14, "H–N, forming": 1.37}, "bader_charge_of_the_gas's_atoms_at_its_end_e": -0.5, "vibrations": "calculated", "log10_prefactor_per_second_at_250_C": 14.4, "notes_on_the_results": {"doubts": ["By r²SCAN+rVV10 at 250 °C its H could return within a second, so its rate holds only if that H is carried off."]}}, "other_reactions": [{"equation": "Hacac → C₅H₇O₂* + H*, by C–H scission, with the H going to the face's N", "notes_on_the_results": {"doubts": ["At 250 °C its product mostly falls back."]}}]}, "Al₂O₃": {"cell": "1.11 nm², 111 atoms before the gas, 1×1 k-points and 540 eV", "whole_molecule": {"held_by": "1 bond between its O and the face's Al and 1 hydrogen bond between its O and the face's H", "shortest_distances_Å": {"its O to the face's Al": 1.96, "its O to the face's H": 1.96}, "bader_charge_of_the_bound_molecule_e": -0.01, "binding_energy_eV": {"r²SCAN+rVV10": -1.44, "rev-vdW-DF2": -1.28, "optB88-vdW": -1.52, "HSE06-D3(BJ)": -1.39, "ωB97M-V": -1.5, "spread": "0.24 eV (17%)"}, "vibrations": "calculated", "desorption": {"log10_prefactor_per_second_at_250_C": 18.9, "log10_rate_constant_per_second": {"r²SCAN+rVV10": [3.1, 6.1, 8.2], "rev-vdW-DF2": [5.0, 7.7, 9.5], "optB88-vdW": [2.1, 7.5], "HSE06-D3(BJ)": [3.7, 6.6, 8.5], "ωB97M-V": [2.4, 5.6, 7.7]}}}, "fastest_reaction_by_r²SCAN+rVV10_at_250_C": {"equation": "OH* + Hacac → acac* + H₂O", "sort": "condensation of its O–H with the face's O–H group", "lengths_at_its_top_Å": {"O–H, parting": 1.65, "H–O, forming": 0.99, "Al–O, forming": 2.44}, "reaction_energy_with_the_by_product_in_the_gas_eV": {"r²SCAN+rVV10": -0.27, "rev-vdW-DF2": -0.13, "optB88-vdW": -0.3, "HSE06-D3(BJ)": -0.29, "ωB97M-V": -0.36, "spread": "0.23 eV (85%)"}, "the_same_with_the_product_settled_to_a_lower_form_which_the_rates_do_not_use_eV": {"r²SCAN+rVV10": -0.67, "rev-vdW-DF2": -0.56, "optB88-vdW": -0.74, "HSE06-D3(BJ)": -0.71, "ωB97M-V": -0.78, "spread": "0.22 eV (33%)"}, "desorption_barrier_of_the_by_product_eV": {"r²SCAN+rVV10": 0.91, "rev-vdW-DF2": 0.77, "optB88-vdW": 0.84, "HSE06-D3(BJ)": 0.76, "ωB97M-V": 0.88, "spread": "0.15 eV (16%)"}, "vibrations": "calculated", "log10_prefactor_per_second_at_250_C": 13.1}, "other_reactions": [{"equation": "Hacac → acac* + H*, by O–H scission", "doubts": ["Some of these results are doubtful; see the notes after them."], "notes_on_the_results": {"doubts": ["At 250 °C its product mostly falls back.", "Another proposed path, which might be lower, came to nothing in DFT.", "Its reaction energy is that of a lower form of the product, to which no way was calculated."]}}]}}, "inhibitor_layers": {"TiN(100)": {"form": "a layer of C₅H₇O₂ from Hacac, held by O–Ti bonds (Hacac → C₅H₇O₂* + ½ H₂)", "doubts": ["Some of these results are doubtful; see the notes after them."], "molecules_in_the_cell": 6, "molecules_per_nm2": 3.4, "height_Å": 5.0, "bonds_to_the_face": {"O–Ti": {"for_each_molecule": 2.0, "mean_Å": 1.98}}, "share_of_the_face_hidden_from_above": 0.95, "widest_opening_from_above_Å": 0.7, "widest_opening_with_one_missing_Å": 2.2, "energy_of_adding_the_first_eV": {"r²SCAN+rVV10": -2.22, "rev-vdW-DF2": -1.87, "optB88-vdW": -2.12, "spread": "0.35 eV (16%)"}, "loss_by_H₂": {"equation": "C₅H₇O₂* + H₂ → Hacac + H*", "note": "In r²SCAN+rVV10 its top is crossed far faster than this, and the rate is set by the escape of what leaves.", "reaction_energy_with_the_by_product_adsorbed_eV": {"r²SCAN+rVV10": 0.97, "rev-vdW-DF2": 1.17, "optB88-vdW": 1.17, "spread": "0.20 eV (21%)"}, "reaction_energy_with_the_by_product_in_the_gas_eV": {"r²SCAN+rVV10": 2.23, "rev-vdW-DF2": 1.91, "optB88-vdW": 2.25, "spread": "0.34 eV (15%)"}, "vibrations": "calculated", "log10_rate_per_molecule_per_second": {"r²SCAN+rVV10": [-16.7, -11.6, -8.1], "rev-vdW-DF2": [-12.9, -9.2, -7.2], "optB88-vdW": [-16.9, -11.8, -8.3], "spread": [4.0, 2.6, 1.1]}}, "notes_on_the_results": {"doubts": ["The program warned of the cell with 3 molecules (density in vacuum).", "The program warned of the cell with 4 molecules (density in vacuum).", "The program warned of the cell with 5 molecules (density in vacuum).", "The program warned of the cell with 7 molecules (density in vacuum).", "The program warned of the layer with a hole (density in vacuum)."]}}, "Al₂O₃": {"form": "a layer of C₅H₇O₂ from Hacac, held by O–Al bonds, in place of some of the face's OH (Hacac + OH* → C₅H₇O₂* + H₂O)", "molecules_in_the_cell": 4, "molecules_per_nm2": 3.6, "height_Å": 4.0, "bonds_to_the_face": {"O–Al": {"for_each_molecule": 2.0, "mean_Å": 1.92}}, "hydrogen_bonds": {"the face's O–H to its O": {"for_each_molecule": 0.5, "mean_Å": 2.01}}, "share_of_the_face_hidden_from_above": 0.92, "widest_opening_from_above_Å": 2.2, "widest_opening_with_one_missing_Å": 2.4, "face's_protons_left_in_the_cell": {"O–H": 4}, "energy_of_adding_the_first_eV": {"r²SCAN+rVV10": -0.67, "rev-vdW-DF2": -0.56, "optB88-vdW": -0.74, "HSE06-D3(BJ)": -0.71, "ωB97M-V": -0.78, "spread": "0.22 eV (33%)"}, "loss_by_heat": {"equation": "C₅H₇O₂* + H* → Hacac", "doubts": ["Some of these results are doubtful; see the notes after them."], "reaction_energy_with_the_by_product_in_the_gas_eV": {"r²SCAN+rVV10": 1.17, "rev-vdW-DF2": 1.03, "optB88-vdW": 1.34, "HSE06-D3(BJ)": 0.94, "ωB97M-V": 1.32, "spread": "0.40 eV (34%)"}, "vibrations": "calculated", "log10_rate_per_molecule_per_second": {"r²SCAN+rVV10": [1.0, 3.4, 5.0], "rev-vdW-DF2": [0.4, 2.9, 4.6], "optB88-vdW": [0.4, 2.8, 4.5], "HSE06-D3(BJ)": [1.9, 4.0, 5.5], "ωB97M-V": [0.4, 2.9, 4.5], "spread": [1.5, 1.2, 1.0]}, "notes_on_the_results": {"doubts": ["The layer is crowded, in that its weakest molecule gains 0.7 eV less than a lone one in r²SCAN+rVV10. Any one molecule's loss can relieve that, so a fast loss may only thin the layer."]}}, "loss_by_H₂": {"equation": "C₅H₇O₂* + H₂ → Hacac + H*", "doubts": ["Some of these results are doubtful; see the notes after them."], "reaction_energy_with_the_by_product_in_the_gas_eV": {"r²SCAN+rVV10": 2.18, "rev-vdW-DF2": 1.85, "optB88-vdW": 2.22, "HSE06-D3(BJ)": 1.83, "ωB97M-V": 2.35, "spread": "0.52 eV (24%)"}, "vibrations": "calculated", "log10_rate_per_molecule_per_second": {"r²SCAN+rVV10": [-17.4, -13.4, -10.6], "rev-vdW-DF2": [-17.2, -13.2, -10.5], "optB88-vdW": [-17.5, -13.5, -10.7], "HSE06-D3(BJ)": [-16.8, -12.9, -10.2], "ωB97M-V": [-17.7, -13.3, -10.6], "spread": [0.9, 0.6, 0.5]}, "notes_on_the_results": {"doubts": ["The layer is crowded, in that its weakest molecule gains 0.7 eV less than a lone one in r²SCAN+rVV10. Any one molecule's loss can relieve that, so a fast loss may only thin the layer."]}}}}, "precursor_on_a_full_layer": {"TiN(100)": {"cell": "1.78 nm², with 244 atoms in the slab and its layer, 2×2 k-points and a cutoff of 540 eV", "not_searched": ["The clean face's reaction Mo(cht)(CO)₃ → C₁₀H₇MoO₃* + H*, by C–H scission, with the H going to the face's N wasn't searched here.", "The clean face's reaction Mo(cht)(CO)₃ → MoC₁₀H₈O₃*, with new covalent bonds wasn't searched here."], "whole_molecule": {"held_by": "no bond or hydrogen bond, going by distances", "shortest_distances_Å": {"its H to an inhibitor's H": 2.12}, "height_of_its_Mo_above_the_undisturbed_layer's_highest_heavy_atom_Å": 3.6, "bader_charge_of_the_bound_molecule_e": -0.16, "binding_energy_eV": {"r²SCAN+rVV10": -0.62, "rev-vdW-DF2": -0.52, "optB88-vdW": -0.75, "spread": "0.23 eV (37%)"}, "vibrations": "estimated", "desorption": {"log10_prefactor_per_second_at_250_C": 17.9, "log10_rate_constant_per_second": {"r²SCAN+rVV10": [11.8, 13.0, "at once"], "rev-vdW-DF2": ["at once", "at once", "at once"], "optB88-vdW": [10.3, 11.8, 12.8]}}}}, "Al₂O₃": {"note": "These take the layer as given, though r²SCAN+rVV10 doesn't show it to stay at 150 or 250 or 350 °C.", "cell": "1.11 nm², with 159 atoms in the slab and its layer, 1×1 k-points and a cutoff of 540 eV", "not_searched": ["The clean face's reaction O–H* + Mo(cht)(CO)₃ → O–Mo(CO)₃(cht·H)* wasn't searched here."], "whole_molecule": {"held_by": "no bond or hydrogen bond, going by distances", "shortest_distances_Å": {"its C to an inhibitor's H": 2.63}, "height_of_its_Mo_above_the_undisturbed_layer's_highest_heavy_atom_Å": 2.6, "bader_charge_of_the_bound_molecule_e": -0.02, "binding_energy_eV": {"r²SCAN+rVV10": -0.69, "rev-vdW-DF2": -0.6, "optB88-vdW": -0.85, "HSE06-D3(BJ)": -0.71, "ωB97M-V": -0.78, "spread": "0.25 eV (36%)"}, "vibrations": "estimated", "desorption": {"log10_prefactor_per_second_at_250_C": 17.9, "log10_rate_constant_per_second": {"r²SCAN+rVV10": [11.0, 12.4, "at once"], "rev-vdW-DF2": [12.1, "at once", "at once"], "optB88-vdW": [9.1, 10.8, 12.0], "HSE06-D3(BJ)": [10.8, 12.2, 13.1], "ωB97M-V": [10.0, 11.6, 12.6], "spread": [3.0, null, null]}}}, "fastest_reaction_by_r²SCAN+rVV10_at_250_C": {"equation": "[C₅H₇O₂]* + Mo(cht)(CO)₃ → [C₅H₇O₂]Mo(cht)(CO)₂* + CO, where the inhibitor's group is in square brackets", "doubts": ["Some of these results are doubtful; see the notes after them."], "sort": "an attack at a lone pair of the inhibitor's O", "lengths_at_its_top_Å": {"Mo–C, parting": 2.86, "Mo–O, forming": 2.26}, "reaction_energy_with_the_by_product_in_the_gas_eV": {"r²SCAN+rVV10": 1.07, "rev-vdW-DF2": 1.1, "optB88-vdW": 0.79, "HSE06-D3(BJ)": 1.06, "ωB97M-V": 0.7, "spread": "0.40 eV (37%)"}, "desorption_barrier_of_the_by_product_eV": {"r²SCAN+rVV10": 0.15, "rev-vdW-DF2": 0.13, "optB88-vdW": 0.2, "HSE06-D3(BJ)": 0.18, "ωB97M-V": 0.15, "spread": "0.07 eV (47%)"}, "vibrations": "estimated", "log10_prefactor_per_second_at_250_C": 12.4, "notes_on_the_results": {"doubts": ["Its saddle wasn't followed down to the reactants and the products."]}}, "other_reactions": [{"equation": "Mo(cht)(CO)₃ → Mo(cht)(CO)₂* + CO", "doubts": ["Some of these results are doubtful; see the notes after them."], "r²SCAN+rVV10": {"reaction_energy_with_the_by_product_in_the_gas_eV": 1.94}, "notes_on_the_results": {"doubts": ["Its saddle wasn't followed down to the reactants and the products.", "The search drew one of the face's own O atoms 2.6 Å up, and the energies include that. No barrier to that was calculated.", "The search drew one of the face's own O atoms 2.5 Å up in the products, and the energies include that. No barrier to that was calculated.", "Other bonds changed too, or an inhibitor was pushed up, and the energies include that."]}}]}}, "precursor_on_a_layer_with_one_molecule_missing": {"TiN(100)": {"cell": "1.78 nm², with 230 atoms in the slab and its layer, 2×2 k-points and a cutoff of 540 eV", "not_searched": ["The clean face's reaction Mo(cht)(CO)₃ → C₁₀H₇MoO₃* + H*, by C–H scission, with the H going to the face's N wasn't searched here.", "The clean face's reaction Mo(cht)(CO)₃ → MoC₁₀H₈O₃*, with new covalent bonds wasn't searched here."], "whole_molecule": {"held_by": "bonding of its O to the face's Ti", "shortest_distances_Å": {"its O to the face's Ti": 2.2}, "height_of_its_Mo_above_the_undisturbed_layer's_highest_heavy_atom_Å": 0.3, "bader_charge_of_the_bound_molecule_e": -0.6, "binding_energy_eV": {"r²SCAN+rVV10": -0.83, "rev-vdW-DF2": -0.25, "optB88-vdW": -0.68, "spread": "0.58 eV (70%)"}, "vibrations": "estimated", "desorption": {"log10_prefactor_per_second_at_250_C": 19.4, "log10_rate_constant_per_second": {"r²SCAN+rVV10": [10.5, 12.2, "at once"], "rev-vdW-DF2": ["at once", "at once", "at once"], "optB88-vdW": [12.1, "at once", "at once"]}}}, "fastest_reaction_by_r²SCAN+rVV10_at_250_C": {"equation": "Mo(cht)(CO)₃ → Mo(cht)(CO)₂* + CO*, and then CO leaves to the gas", "sort": "scission of its Mo–CO bond", "lengths_at_its_top_Å": {"Mo–C, parting": 2.65}, "reaction_energy_with_the_by_product_in_the_gas_eV": {"r²SCAN+rVV10": 0.84, "rev-vdW-DF2": 1.32, "optB88-vdW": 0.91, "spread": "0.48 eV (57%)"}, "desorption_barrier_of_the_by_product_eV": {"r²SCAN+rVV10": 0.95, "rev-vdW-DF2": 0.85, "optB88-vdW": 0.93, "spread": "0.10 eV (11%)"}, "vibrations": "estimated", "log10_prefactor_per_second_at_250_C": 12.9}, "other_reactions": [{"equation": "Mo(cht)(CO)₃ → C₁₀H₇MoO₃* + H*, by C–H scission, on the face's metal atoms", "doubts": ["Some of these results are doubtful; see the notes after them."], "r²SCAN+rVV10": {"reaction_energy_eV": 0.4}, "notes_on_the_results": {"doubts": ["Its saddle wasn't followed down to the reactants and the products.", "Its product has a MoC₁₀H₇O₃ with no bond to the face or the layer. Whether that would stay wasn't calculated."]}}, {"equation": "[C₅H₇O₂]* + Mo(cht)(CO)₃ → [C₅H₇O₂]Mo(cht)(CO)₂* + CO, where the inhibitor's group is in square brackets", "r²SCAN+rVV10": {"reaction_energy_with_the_by_product_in_the_gas_eV": 1.31}}]}}, "comparison": {"about": "These are calculated steps on ideal slabs, and no forecast of whether or where a film grows, even where the methods agree. A rule that we built on such steps called 22 of 50 published cases of selective deposition rightly (44%), where always saying “no selectivity” gets 25. What follows comes from the same states as the rates above. The precursor's uptake is how often an empty site gains it for at least a second. Where the bound molecule stays that long, every collision is assumed to count, less any that a calculated saddle before that state turns back. Otherwise it's the collisions times the chance of its likeliest reaction that leaves its central atom there. It has a range where a product can fall back or carry that atom off, or where the whole molecule, if it ignored its neighbours, would fill most sites but leaves within a second, as the further step that uses that state up takes a second or no time. Where r²SCAN+rVV10 has a by-product leave within that second, its calculated exit is the further step, and gives no range. By our own criterion the inhibitor stays where a lone molecule takes the layer's form within 100 s at 100 Pa, and then can't return to the gas within a second. A form that loses an H to a metal, or an acidic one to a bare metallic nitride's N or a metal's adsorbed O (whose hop to the metal is assumed), stays instead unless it's over 0.2 eV uphill in free energy, with that H adsorbed or gone as H₂ at 0.1 Pa, and always where we lack the H's energy. The layer is then taken to be complete, unless heat removes one of its molecules, or takes one over the top of a scission on a metal (other than a β hydrogen's), within a second, which may only thin it, and the precursor then has no rate. Nor has it where a form that wouldn't last crosses such a top, or loses one of two fragments other than H, sooner than it returns to the gas. Otherwise, where no form stays the surface is taken to be clean, though a few molecules may still break there, and where only another form does, whose layer wasn't calculated, the precursor has no rate. A layer is full by our own cut-off on what a further molecule gains, and a missing molecule's site is as it was before the inhibitor came. Further bonds, cross-links and reactions of a molecule's leftover ligands are left out, and only a few sorts of loss were searched. A form that has given off a by-product is assumed not to return, though on a hydroxylated oxide it might, by taking a neighbouring OH's proton.", "the_inhibitor's_fate": {"TiN(100)": {"note": "These leave out its decomposition, which has no calculated rate.", "r²SCAN+rVV10": ["stays unless it decomposes", "stays unless it decomposes", "stays unless it decomposes"], "rev-vdW-DF2": ["stays unless it decomposes", "stays unless it decomposes", "stays unless it decomposes"], "optB88-vdW": ["stays unless it decomposes", "stays unless it decomposes", "stays unless it decomposes"]}, "Al₂O₃": {"r²SCAN+rVV10": ["thins or decomposes", "thins or decomposes", "thins or decomposes"], "rev-vdW-DF2": ["thins or decomposes", "thins or decomposes", "thins or decomposes"], "optB88-vdW": ["thins or decomposes", "thins or decomposes", "thins or decomposes"], "HSE06-D3(BJ)": ["thins or decomposes", "thins or decomposes", "thins or decomposes"], "ωB97M-V": ["thins or decomposes", "thins or decomposes", "thins or decomposes"]}}, "log10_of_the_precursor's_uptake_on_TiN(100)_over_that_on_Al₂O₃": {"without the inhibitor": {"r²SCAN+rVV10": ["3.4 to 9.6", "4.1 to 8.9", "4.6 to 8.4"], "rev-vdW-DF2": ["5.3 to 12.3", "5.6 to 11.1", "3.7 to 10.3"], "optB88-vdW": ["2.0 to 9.0", "3.0 to 8.4", "3.2 to 7.7"], "spread": [3.3, 2.7, 2.6]}}, "at_250_C": {"the inhibitor": "By r²SCAN+rVV10, on TiN(100) the inhibitor stays unless it decomposes, and on Al₂O₃ it thins or decomposes. On TiN(100) the layer's form lasts only if the H that it loses is carried off. On TiN(100) no rate is given for the layer's loss by heat. On Al₂O₃ heat removes a better-held molecule of the layer in about 10^-3 s (C₅H₇O₂* + H* → Hacac, +1.2 eV), which may only thin it, as it's crowded. What that leaves can differ from the calculated gap.", "without the inhibitor": "By r²SCAN+rVV10, on TiN(100) the precursor binds by 2.3 eV and stays, and is assumed to be taken up at every collision, which is an upper limit, as any barrier on its way in is left out. On TiN(100) its bound state already has a bond far longer than in the gas, and so is partly reacted. On Al₂O₃ the precursor is taken up by reacting (Mo(cht)(CO)₃ → Mo(cht)(CO)₂* + CO), at about 10^-5 s⁻¹, or at very roughly 10^0 s⁻¹ if the product of another path (O–H* + Mo(cht)(CO)₃ → O–Mo(CO)₃(cht·H)*), which can fall back, is used up at once. Its calculated uptake is at least tenfold faster on TiN(100) by all 3 methods."}}, "run_times": {"about": "Measured hours of all the calculations that this pair draws on, most of which other records share. A card is a GPU.", "programs": ["dft", "dft", "PET-MAD-S 1.6.0", "dft-python", "simple-dftd3 1.7"], "r²SCAN+rVV10": {"core_hours": 2659.37, "card_hours": 2.46}, "rev-vdW-DF2": {"core_hours": 261.5}, "optB88-vdW": {"core_hours": 240.2}, "HSE06-D3(BJ)": {"core_hours": 37.19, "card_hours": 0.17}, "ωB97M-V": {"core_hours": 98.26, "card_hours": 0.28}, "searches, and other runs": {"core_hours": 949.93, "card_hours": 0.37}}}